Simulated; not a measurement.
{"formula": "C40H24F4N2O8Ru2", "space_group": "P-1", "property": "band gap", "method": {"name": "HSE06, without phonons or spin–orbit coupling", "program": "dft", "known_error": "In our one test on a magnet of a 4d or 5d metal HSE06's gap was about 2 eV wider than the measured one, and in 44 magnetic insulators of 3d metals it missed by 0.7 eV on average."}, "notes": ["An atomic sphere holds only a third to three quarters of a 4d or 5d ion's spin.", "Coordinates of k are in the reciprocal axes of the conventional cell.", "The remaining notes are on the crystal's structure and ground state.", "Without a U, r²SCAN+rVV10 can turn an insulating salt or complex with moments into a metal.", "r²SCAN+rVV10 can give a metal moments that are too large, or that the real one lacks, and can choose the wrong order."], "caution": "The crystal's structure or ground state is in some doubt; see the notes after the results.", "values": {"band_gap_eV": 0.89, "gap_type": "direct", "valence_top_at": "zone-boundary point k = (0.5, 0, 0)", "conduction_bottom_at": "zone-boundary point k = (0.5, 0, 0)", "least_direct_gap_eV": 0.89, "sizes_of_the_largest_moments_within_atomic_spheres_μB": {"Ru": 0.74}}, "structure": {"cell": {"a": 9.792, "b": 10.878, "c": 11.201, "alpha": 66.09, "beta": 66.02, "gamma": 65.06}, "sites": [["N", "2i", 0.1503, 0.4681, 0.0149], ["H", "2i", 0.0134, 0.8497, 0.1312], ["H", "2i", 0.1032, 0.4509, 0.5723], ["H", "2i", 0.1468, 0.9167, 0.8153], ["H", "2i", 0.1374, 0.4818, 0.2468], ["H", "2i", 0.253, 0.0704, 0.6677], ["H", "2i", 0.2632, 0.2247, 0.4299], ["H", "2i", 0.2726, 0.1516, 0.1397], ["H", "2i", 0.295, 0.7458, 0.6155], ["H", "2i", 0.3649, 0.3812, 0.6046], ["H", "2i", 0.3024, 0.906, 0.3781], ["H", "2i", 0.3853, 0.3831, 0.8151], ["H", "2i", 0.4327, 0.9218, 0.0827], ["Ru", "2i", 0.3882, 0.482, 0.0097], ["C", "2i", -0.0203, 0.0428, 0.1653], ["C", "2i", 0.0159, 0.5087, 0.1111], ["C", "2i", 0.0233, 0.512, 0.2335], ["C", "2i", 0.0564, 0.1228, 0.1682], ["C", "2i", 0.1108, 0.451, 0.6662], ["C", "2i", 0.0689, 0.9158, 0.1341], ["C", "2i", 0.1358, 0.4567, 0.9049], ["C", "2i", 0.2596, 0.4119, 0.6841], ["C", "2i", 0.2182, 0.0841, 0.1378], ["C", "2i", 0.2324, 0.8723, 0.1043], ["C", "2i", 0.2717, 0.4133, 0.8009], ["C", "2i", 0.306, 0.9571, 0.1058], ["C", "2i", 0.3513, 0.1104, 0.6043], ["C", "2i", 0.3278, 0.7378, 0.0693], ["C", "2i", 0.3572, 0.1966, 0.4727], ["C", "2i", 0.3926, 0.7875, 0.5531], ["C", "2i", 0.3961, 0.8757, 0.4219], ["C", "2i", 0.4754, 0.075, 0.6539], ["C", "2i", 0.4848, 0.2483, 0.3934], ["C", "2i", 0.4893, 0.3399, 0.2531], ["O", "2i", 0.2578, 0.6652, 0.065], ["O", "2i", 0.3809, 0.3604, 0.2058], ["O", "2i", 0.3998, 0.6061, 0.8134], ["O", "2i", 0.476, 0.7009, 0.0452], ["F", "2i", 0.0315, 0.7567, 0.7968], ["F", "2i", 0.4702, -0.0112, 0.7811]], "relaxed_in": "r²SCAN+rVV10", "starting_structure": "a measured one from the Crystallography Open Database"}, "ground_state": {"method": "r²SCAN+rVV10", "program": "dft", "energy_above_hull_meV_per_atom": 269, "band_gap_eV": 0.0, "magnetic_order": "ferromagnetic", "kind_of_order_is_decided_in_this_method": false}, "notes_on_the_results": {"notes": ["Both edges belong to the minority spin.", "The valence bands are as high at the zone-boundary point k = (0.5, 0, 0.5), to within 0.01 eV.", "The structure was relaxed as a metal's, since r²SCAN+rVV10 leaves it no gap.", "The remaining notes are on the crystal's structure and ground state.", "The crystal's relaxation moved far from the starting structure.", "Its volume ends 5% smaller than in the measured structure from which it began. The calculation leaves out thermal and zero-point expansion.", "The magnetic order is undecided, since the lowest states are too close to rank with confidence.", "The ground state's Fermi level lies less than 0.1 eV above a gap of about 0.6 eV, with 1 electron between them for every 80 atoms, and about 1.0 eV below a gap of about 0.4 eV, with 4 holes between them for every 80 atoms.", "The ground state leaves out spin–orbit coupling, which is strong on Ru, and can change or remove the moments, and with them the order and any gap."]}, "run_times": {"this_property": ["HSE06 single point with band energies, 3 runs (80 atoms, 8 k-points, spin-polarised): from 91 s (bands at 7 k-points) to 3.0 min (bands at 8 k-points) on 32 vCPUs (AMD EPYC), summing to 7.0 min.", "PBEsol+U single point, 2 runs (80 atoms, 4 k-points, spin-polarised): 13 to 18 s each on 16 vCPUs (AMD EPYC).", "PBEsol+U search for the lowest filling of the orbitals (80 atoms, 4 k-points, spin-polarised, light settings): 8.9 min on 16 vCPUs (AMD EPYC).", "Together these used 6.2 vCPU-hours."]}}